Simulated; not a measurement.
{"formula": "Ca3Ni2P3", "space_group": "Cmcm", "property": "plasma frequency and Fermi velocity", "method": {"name": "r²SCAN", "program": "The DFT code and BoltzTraP2 26.3.1", "known_error": "In our tests on 28 metals, its plasma frequencies missed the measured ones by 13% in the median and were mostly too high, most of all in the magnets Fe and FeSn, at 1.7 and 2.6 times the measured."}, "notes": ["BoltzTraP2 interpolated the bands from 159 irreducible k-points. The sums over the Fermi surface are at 300 K, without spin–orbit coupling. The plasma frequency is Drude's, unscreened. All electrons are taken to have one mean free path λ, which isn't calculated. Correlations that make electrons heavier are left out."], "structure": {"cell": {"a": 3.92, "b": 10.415, "c": 14.494}, "sites": [["Ca", "4c", 0, 0.0505, 0.25], ["Ca", "8f", 0, 0.3491, 0.0943], ["Ni", "8f", 0, 0.3665, 0.6187], ["P", "4c", 0, 0.7564, 0.25], ["P", "8f", 0, 0.0751, 0.0573]], "relaxed_in": "r²SCAN", "starting_structure": "a calculated one from the Alexandria database"}, "values": {"plasma_frequency_eV": 2.25, "rms_fermi_velocity_1e5_m_per_s": 3.5, "resistivity_times_mean_free_path_1e-16_ohm_m2": 37.0, "lowest_plasma_frequency_eV": 1.02, "highest_plasma_frequency_eV": 3.52, "resistivity_times_mean_free_path_along_best_axis_1e-16_ohm_m2": 16.9, "resistivity_times_mean_free_path_along_worst_axis_1e-16_ohm_m2": 152}, "ground_state": {"method": "r²SCAN", "program": "dft", "energy_above_hull_meV_per_atom": 63, "magnetic_order": "none"}, "notes_on_the_results": {"notes": ["The plasma frequency is 3.52 eV along a, 1.34 along b and 1.02 along c, with a root mean square of 2.25. On their own k-mesh, these sums have 0.29 states per eV and atom at the Fermi level.", "The resistivity times λ is 16.9 × 10⁻¹⁶ Ω m² along a, 65.5 along b and 152 along c, with a harmonic mean of 37.0."]}, "run_times": {"this_property": ["r²SCAN single point with band energies, 3 runs (16 atoms, 160 k-points): from 16 s (bands at 60 k-points) to 40 s (bands at 320 k-points) on 16 vCPUs (AMD EPYC), summing to 75 s.", "BoltzTraP2, band interpolation and Boltzmann transport, 2 runs (16 atoms, 6 bands): 2 s (60 irreducible k-points) and 3 s (159 irreducible k-points) on 4 vCPUs (Intel Xeon).", "Together these used 20 vCPU-minutes."]}}